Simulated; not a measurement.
{"formula": "Co3Al2Si3O12", "space_group": "Ia-3d", "property": "the elastic constants, and the bulk, shear and Young's moduli", "method": {"name": "small strains, starting from the crystal as relaxed in optB86b-vdW", "program": "VASP 6.6.1", "run_in": "optB86b-vdW", "as_run": ["VASP strained the relaxed crystal, in optB86b-vdW."], "in_general": "The cell is strained slightly along each independent direction, its atoms are relaxed, and the elastic constants are read from the stresses, in the ground state's own method and magnetic order. The moduli are Hill's means for a dense polycrystal at 0 K. They say how a perfect crystal gives at first, and nothing of when it yields or breaks. Our DFT code, VASP or ABINIT gives the forces and stresses, and our own scripts fit the constants to them. Outside our DFT code they also relax the atoms, and they correct VASP's stress for its cutoff."}, "notes": ["VASP strained the relaxed crystal, in optB86b-vdW."], "values": {"bulk_modulus_in_GPa": 176, "shear_modulus_in_GPa": 88, "Young's_modulus_in_GPa": 226}, "structure": {"cell": {"a": 11.478}, "sites": [["Co", "24c", 0.125, 0, 0.25], ["Al", "16a", 0, 0, 0], ["Si", "24d", 0.375, 0, 0.25], ["O", "96h", 0.0335, 0.0528, 0.6527]], "relaxed_in": "optB86b-vdW", "starting_structure": "a measured one from the Crystallography Open Database"}, "notes_on_the_results": {"notes": ["Elastic constants in GPa (atoms relaxed under strains of about 1%): C₁₁ = 298, C₁₂ = 116, C₄₄ = 85.7.", "A polycrystal, by Hill's mean: bulk modulus 176 GPa, shear modulus 87.7 GPa, Young's modulus 226 GPa, Poisson's ratio 0.29."]}, "run_times": {"this_calculation": ["The learned potential PET-OMat, finite-difference Hessian to precondition DFT's relaxation, 3 runs (80 atoms): 18 to 28 s each on 4 vCPUs (AMD EPYC), summing to 74 s.", "VASP, optB86b-vdW relaxation in a fixed cell for the elastic constants, 3 runs (80 atoms, 3×3×3 k-mesh, spin-polarised): from 33 min (2 steps) to 2.2 h (9 steps) on 32 vCPUs (AMD EPYC), summing to 4.8 h.", "Together these used 155 vCPU-hours."]}}